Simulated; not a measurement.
{"formula": "NaAlH3BP2O10", "space_group": "C2/c", "property": "elastic stiffness", "method": {"name": "r²SCAN, from the stresses under strains of about 1% with the atoms relaxed, at 0 K", "program": "dft", "known_error": "In our tests of r²SCAN on semiconductors and insulators without moments, the bulk modulus was typically 6% from the measured one (167 crystals), and the shear modulus 4%, mostly too high (57)."}, "notes": ["The constants are the independent ones, in Voigt's notation, with x along a and y in the plane of a and b.", "The first three moduli are a polycrystal's, as Hill's means of Reuss's and Voigt's bounds, and they give the sound speeds and the Debye temperature. The hydrostatic bulk modulus is a single crystal's, in the limit of zero pressure. The minimum conductivity is Cahill's estimate of what vibrations alone would carry in the same solid fully disordered, at high temperature, and isn't the crystal's.", "An elastically stable crystal can still have unstable vibrations.", "The remaining notes are on the crystal's structure and ground state.", "The gap in r²SCAN is typically 20 to 30% too narrow, by our tests."], "structure": {"cell": {"a": 10.422, "b": 7.968, "c": 9.006, "beta": 117.13}, "sites": [["Na", "4e", 0, 0.1337, 0.25], ["Al", "4c", 0.25, 0.25, 0], ["H", "4d", 0.25, 0.25, 0.5], ["H", "8f", -0.0029, 0.3177, 0.9327], ["B", "4e", 0, 0.5312, 0.25], ["P", "8f", 0.2248, 0.0663, 0.6807], ["O", "8f", 0.0678, 0.3656, 0.9022], ["O", "8f", 0.1078, 0.42, 0.2424], ["O", "8f", 0.1624, 0.202, 0.543], ["O", "8f", 0.1771, 0.1092, 0.109], ["O", "8f", 0.1781, 0.098, 0.815]], "relaxed_in": "r²SCAN", "starting_structure": "a measured one from the Crystallography Open Database"}, "values": {"bulk_modulus_GPa": 74.2, "shear_modulus_GPa": 55.1, "young_modulus_GPa": 133, "poisson_ratio": 0.2, "elastically_stable": true, "elastic_constants_GPa": {"C11": 133, "C12": 25.7, "C13": 25.5, "C22": 136, "C23": 73.7, "C33": 173, "C44": 72.4, "C55": 50.7, "C66": 63.9, "C15": 9.8, "C25": -27.2, "C35": -20.8, "C46": -7.1}, "density_g_per_cm3": 2.85, "hydrostatic_bulk_modulus_GPa": 71.5, "bulk_modulus_bounds_GPa": [71.5, 76.8], "shear_modulus_bounds_GPa": [51.7, 58.5], "universal_anisotropy_index": 0.73, "bulk_over_shear_modulus": 1.35, "young_moduli_along_x_y_z_GPa": [122, 94.1, 130], "linear_compressibilities_along_x_y_z_per_TPa": [5.68, 5.22, 3.08], "longitudinal_sound_speed_km_per_s": 7.2, "transverse_sound_speed_km_per_s": 4.4, "mean_sound_speed_km_per_s": 4.86, "debye_temperature_K": 689, "minimum_lattice_thermal_conductivity_W_per_m_K": 2.0}, "ground_state": {"method": "r²SCAN", "program": "dft", "energy_above_hull_meV_per_atom": 0, "magnetic_order": "none"}, "run_times": {"this_property": ["r²SCAN relaxation in a fixed cell for the elastic constants, 9 runs (36 atoms, 60 k-points): from 14 s (5 steps) to 33 s (7 steps) on 16 vCPUs (AMD EPYC), summing to 3.7 min."]}}